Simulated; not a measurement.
{"formula": "ScHfN2", "space_group": "P4/mmm", "property": "phonon-limited electrical resistivity", "method": {"name": "Harmonic phonons and their coupling to the electrons by linear response in PBEsol, with spin–orbit coupling, and then the Boltzmann equation, whose result our own script scales to the converged plasma energy", "program": "dft", "known_error": "In our tests on 16 heavy metals it gave 0.6 to 1.3 times the measured resistivities, and typically 0.85 times."}, "notes": ["The mesh of phonons stands for a supercell 13 Å wide. The electrons' smearing of 0.4 eV, with which the phonons were calculated, can hide a weak charge-density wave. For the sums over the Fermi surface, the phonons and their coupling were interpolated onto a much denser mesh.", "The resistivity that is given without an axis is the inverse of the conductivity's mean over directions, the mean free path is a mean too, and the plasma energy a root mean square.", "In our tests on 19 superconductors, which were without spin–orbit coupling, λ in PBEsol missed the value inferred from experiment by a factor of 1.4 on average.", "It's in PBEsol since we don't run r²SCAN's linear response with spin–orbit coupling."], "caution": "Some of these results are doubtful; see the notes after them.", "structure": {"cell": {"a": 3.187, "c": 4.494}, "sites": [["Sc", "1a", 0, 0, 0], ["Hf", "1d", 0.5, 0.5, 0.5], ["N", "1b", 0, 0, 0.5], ["N", "1c", 0.5, 0.5, 0]], "relaxed_in": "r²SCAN", "starting_structure": "a calculated one from the Open Quantum Materials Database"}, "values": {"resistivity_300K_microohm_cm": 9.3, "resistivity_by_axis_300K_microohm_cm": {"a": 9.6, "c": 8.9}, "resistivity_rise_300K_percent_per_K": 0.48, "resistivity_77K_microohm_cm": 0.67, "resistivity_of_8nm_wire_along_best_of_three_axes_300K_microohm_cm": 18, "current_weighted_mean_free_path_300K_nm": 12, "drude_lifetime_300K_fs": 11, "electronic_thermal_conductivity_by_wiedemann_franz_300K_W_per_m_K": 79, "plasma_energy_eV": 6.8, "plasma_energy_by_axis_eV": {"a": 6.9, "c": 6.8}, "root_mean_square_fermi_speed_1e6_m_per_s": 0.98, "states_of_both_spins_at_fermi_level_per_eV_per_atom": 0.21, "electron_phonon_coupling_lambda": 0.39, "transport_electron_phonon_coupling": 0.49, "phonon_energy_below_which_half_of_the_transport_coupling_lies_meV": 39, "phonon_energy_below_which_half_of_the_resistivity_at_77K_lies_meV": 18}, "ground_state": {"method": "r²SCAN", "program": "dft", "energy_above_hull_meV_per_atom": 0, "magnetic_order": "none"}, "notes_on_the_results": {"notes": ["The values aren't for the structure given, but for the one to which it relaxes again in PBEsol without spin–orbit coupling, where its volume is 1.8% smaller.", "In μΩ cm, the resistivity is 1207 times the transport coupling, λ_tr, over the square of the plasma energy in eV, times 0.78 for how fully 300 K excites the phonons, and times 0.94 for the rest: the current favours the states that scatter least, and the bands change within kT of the Fermi level. The rise with temperature and the value at 77 K are by Ziman's formula, which at 77 K lay 10 to 80% above the full Boltzmann equation in our tests.", "The wire is a square one along c, the best of three directions at right angles, whose walls scatter every electron diffusely. Wires in other directions may differ: in our two tests on cubic metals, they gave up to 7% more in NiAl, and about twice as much in ReO₃.", "The mean free path isn't scaled to the converged plasma energy, and its convergence with the mesh for the Fermi surface wasn't checked. With an eighth of the points on the mesh for the Fermi surface, the resistivity comes out 3% lower, and changes by up to 3% along single directions, and the wire's differs by under 1%. The full mesh's density of states is within 3% of the converged one. The phonons' own mesh wasn't refined."]}, "run_times": {"this_property": ["PBEsol single point (4 atoms, 245 k-points): 4 s on 4 vCPUs (Intel Xeon Platinum 8488C).", "PBEsol relaxation, 2 runs (4 atoms): 5 s (768 k-points, 7 steps) and 13 s (4,500 k-points, 5 steps) on 4 vCPUs.", "PBEsol+SOC DFPT electron–phonon coupling with its ground state, Boltzmann resistivity and Eliashberg equations (4 atoms, 864 k-points, 32-point q-mesh, 16,384-point fine k- and q-mesh): 21 min on 60 vCPUs (AMD EPYC).", "Together these used 21 vCPU-hours."]}}